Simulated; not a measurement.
{"material": "A free film of tetragonal (P4₂/nmc) Hf0.5Zr0.5O2 with (001) faces, 8 layers of cations thick, with its lattice free, bare", "series": ["A free film of tetragonal (P4₂/nmc) Hf0.5Zr0.5O2 with (001) faces, 8 layers of cations thick, bare. What changes is the strain.", "A free film of tetragonal (P4₂/nmc) Hf0.5Zr0.5O2 with (001) faces, with its lattice free, bare. What changes is the thickness.", "A free film of a compound in the phase tetragonal (P4₂/nmc) with (001) faces, 8 layers of cations thick, with its lattice free, bare. What changes is the compound.", "A free film of Hf0.5Zr0.5O2 with faces that come from the fluorite cube's {100}, 8 layers of cations thick, with its lattice free, bare. What changes is the phase and its face."], "method": "Plane-wave PAW DFT in VASP 6.6.1, with static nuclei and a 600 eV cutoff, on a neutral periodic film of Zr8Hf8O32 with 14 Å of vacuum and a dipole correction. It was cut from the crystal's r²SCAN+rVV10 structure (indexed on a cell of 3.580, 3.580 and 5.181 Å at 90.0°, 90.0° and 90.0°), with a face of 5.063 × 5.063 Å at 90.0°. Hf and Zr fill alternate planes, which cross the film. Energies are on a 2×2 k-mesh that is shifted off Γ. Levels are on a 2×2 one with Γ, which can miss a band's edge, and so are HSE06's energies, as differences from r²SCAN+rVV10's. One-shot HSE06 is HSE06's energy and levels on r²SCAN+rVV10's orbitals, without self-consistency. There is no vibrational energy, substrate or electrode. It began as the film that was found at that lattice with the help of the learned potential PET-MAD, whose search is in its own record, and r²SCAN+rVV10 then relaxed its atoms and its face's cell, with steps from PET-MAD. Areas are those before that, and its bonds are compared with the crystal's with that strain undone. Every atom was free, with no symmetry. The other functionals' values are single points on that structure and on its crystal's. By our own marks, a film keeps its phase if at most a twentieth of its middle layers' bonds break, as few are new, and as vectors they lie within 0.3 Å of the crystal's on average, and keep 40% of the differences between their lengths. A bond that moves by over 1.2 Å counts as broken.", "known_errors": ["r²SCAN+rVV10's bare surface energies, as means over Wulff shapes, against 17 measured on oxides, nearly all by calorimetry on powders: 28% off on average (our mark is 25%), and 7 are too large in size; the changes between them are 79% off (mark 50%), and 37 of 49 go the right way. This missed our marks. The measurements disagree too: monoclinic ZrO2 has 3.45 J/m² by its heat of solution (Radha et al., 2009), and 1.93 by that of adsorbing water (Drazin and Castro, 2015).", "r²SCAN+rVV10's shifts of the outer atoms, against 18 from diffraction on TiO2, Al2O3, MgO and ZnO: 64% off on average (our mark is 40%), and 12 are too large in size; 16 of 18 have the right sign. This missed our marks.", "The crystals' ionisation energies in HSE06, one-shot or self-consistent, against 9 from photoemission on oxides and GaN: 7% off on average (our mark is 10%), and 3 are too large in size; the changes between them are 71% off (mark 50%), and 24 of 27 go the right way. This missed our marks.", "A search with twice the effort, from another seed, found a lower form, by over 0.02 J/m², in 0 of 40 bare films that keep their phase. The largest gain was 0.00 J/m², or 0% of their mean surface energy.", "The records give the forms so found, but a film with no such start may have missed as much.", "In PBEsol, Quantum ESPRESSO's energies for each area differ from VASP's by 1.1% on average, in 82 of our bare films.", "On average over the 306 of our bare Hf0.5Zr0.5O2 films that had both, one-shot HSE06 differs from self-consistent HSE06 by 0.2% in the energy for each area, +0.05 eV (+0.6%) in the ionisation energy and +0.13 eV (+2.4%) in the gap."], "doubts": ["Some of these results are doubtful; see the notes after them."], "thickness_at_the_crystal's_density_nm": 2.07, "energies": {"about": "The film's energy over that of its crystal, for the area of its two faces, so it's their mean.", "excess_energy_J_per_m2": {"r²SCAN+rVV10": 1.23, "r²SCAN": 0.95, "PBEsol": 0.904, "LDA": 1.196, "one-shot HSE06": 0.804, "HSE06": 0.808, "spread_as_percent_of_the_main_value": 35}, "the_compound's_usual_phase": "monoclinic (P2₁/c)", "the_film's_energy_over_that_phase's_crystal_meV_per_cation": {"r²SCAN+rVV10": 340.5, "r²SCAN": 303.7, "PBEsol": 287.4, "LDA": 323.7, "one-shot HSE06": 286.4, "HSE06": 285.9}, "its_own_crystal's_part_of_that_meV_per_cation": {"r²SCAN+rVV10": 94.5, "r²SCAN": 113.7, "PBEsol": 106.7, "LDA": 84.5, "one-shot HSE06": 125.5, "HSE06": 124.3}}, "r²SCAN+rVV10_stress": {"principal_strains_percent": [7.03, -5.76], "energy_gained_by_freeing_the_lattice_meV_per_cation": 95.2}, "levels_eV": {"the_top's_vacuum_over_the_bottom's": {"r²SCAN+rVV10": 0.01, "r²SCAN": 0.01, "PBEsol": 0.01, "LDA": 0.01, "HSE06": 0.01}, "about_the_edges": "Against the vacuum beside each face. The film's own edges are its last filled and first empty levels, wherever in the film they lie. The levels' k-mesh misses the film's lowest empty level, so its electron affinity and gap aren't given.", "the_film's_own_edges": {"r²SCAN+rVV10": {"top": {"ionisation_energy": 8.33}, "bottom": {"ionisation_energy": 8.32}}, "one-shot HSE06": {"top": {"ionisation_energy": 9.11}, "bottom": {"ionisation_energy": 9.1}}, "HSE06": {"top": {"ionisation_energy": 9.1}, "bottom": {"ionisation_energy": 9.09}}}}, "r²SCAN+rVV10_structure": {"about": "Coordinations are Hoppe's effective ones, with their weighted bond lengths. An anion's charge is Bader's, with its hydrogens'. A face's anions are those down to 1.2 Å under its outer layer of cations.", "space_group_within_0.05_A": "P1", "its_cut_leaves_two_like_faces": true, "the_crystal": {"coordination": 6.7, "bond_A": 2.15, "bader_charge_e": 2.68, "anions": ["8 O on 4 cations at 2.22 Å, -1.34 e"]}, "layers_of_cations_from_the_top": {"coordination": [5.1, 6.3, 6.7, 6.7, 6.7, 6.6, 6.3, 5.1], "bond_A": [2.069, 2.12, 2.134, 2.133, 2.133, 2.134, 2.12, 2.069], "bader_charge_e": [2.61, 2.65, 2.66, 2.66, 2.66, 2.66, 2.65, 2.61]}, "spacings_between_them_A": [2.457, 2.728, 2.435, 2.72, 2.443, 2.732, 2.459], "their_changes_from_the_crystal's_percent": [-5.1, 5.3, -6.0, 5.0, -5.7, 5.5, -5.1], "each_face's_anions_and_any_foreign_ones_inside": {"top": ["2 O on 2 cations at 1.98 Å, -1.24 e", "2 O on 4 cations at 2.22 Å, -1.36 e"], "bottom": ["2 O on 2 cations at 1.98 Å, -1.24 e", "2 O on 4 cations at 2.22 Å, -1.36 e"]}, "cell_A": [[5.095, 0.324, 0.0], [0.324, 5.095, 0.0], [0.0, 0.0, 34.1]], "fractional_positions": {"O": "0.2267 0.7499 0.7941; 0.7283 0.2421 0.7940; 0.7301 0.7417 0.7394; 0.2240 0.2487 0.7390; 0.2207 0.7456 0.7170; 0.7267 0.2376 0.7165; 0.6549 0.6653 0.6630; 0.1534 0.1788 0.6618; 0.1510 0.6754 0.6412; 0.6510 0.1619 0.6400; 0.7309 0.7433 0.5841; 0.2260 0.2485 0.5840; 0.7401 0.2523 0.5675; 0.2349 0.7579 0.5674; 0.3155 0.3403 0.5113; 0.8153 0.8250 0.5099; 0.8156 0.3248 0.4905; 0.3143 0.8396 0.4893; 0.2349 0.2582 0.4335; 0.7400 0.7521 0.4327; 0.7401 0.2521 0.4163; 0.2349 0.7584 0.4156; 0.3140 0.3383 0.3601; 0.8139 0.8236 0.3588; 0.8118 0.3207 0.3385; 0.3108 0.8356 0.3370; 0.2394 0.2642 0.2836; 0.7456 0.7553 0.2831; 0.7424 0.2525 0.2611; 0.2360 0.7599 0.2606; 0.2382 0.2593 0.2061; 0.7397 0.7515 0.2059", "Zr": "0.4768 0.4956 0.7644; 0.4780 0.9962 0.6909; 0.4812 0.4992 0.6120; 0.4843 0.0012 0.5397; 0.4851 0.5023 0.4609; 0.4861 0.0031 0.3881; 0.4888 0.5052 0.3092; 0.4895 0.0056 0.2356", "Hf": "0.9769 0.9952 0.7627; 0.9804 0.4976 0.6920; 0.9840 0.0010 0.6110; 0.9813 0.4993 0.5405; 0.9829 0.0003 0.4598; 0.9838 0.5010 0.3892; 0.9859 0.0036 0.3080; 0.9894 0.5061 0.2374"}}, "notes_on_the_results": {"doubts": ["This film has left the phase that it was cut from, so its values are those of what it became, and its energy for each area isn't that phase's surface energy. "]}, "run_times": ["a crystal's r²SCAN+rVV10 relaxation in VASP, with steps from PET-MAD, 6 runs (12 to 24 atoms): 246 to 776 s each on 16 vCPUs (AMD EPYC, Intel Xeon).", "a search of the faces with the learned potential PET-MAD, 2 runs (48 atoms): 279 to 413 s each on 16 vCPUs (AMD EPYC).", "a film's r²SCAN+rVV10 relaxation in VASP, with steps from PET-MAD, 3 runs (48 atoms): 983 to 2,218 s each on 16 vCPUs (AMD EPYC, Intel Xeon).", "relaxations with the learned potential PET-MAD, 2 runs (48 atoms): 50 to 58 s each on 8 vCPUs (Intel Xeon).", "a film's single points in VASP, in r²SCAN+rVV10, r²SCAN, PBEsol and the LDA, with Bader's charges by critic2 (48 atoms): 940 s on 16 vCPUs (AMD EPYC).", "a film's one-shot HSE06 single point in VASP, after one in r²SCAN+rVV10 (48 atoms): 638 s on 16 vCPUs (Intel Xeon).", "a film's HSE06 single point in VASP, after one in r²SCAN+rVV10 (48 atoms): 5,012 s on 32 vCPUs (AMD EPYC).", "a crystal's single points in VASP, in r²SCAN+rVV10, r²SCAN, PBEsol and the LDA, with Bader's charges by critic2 (12 atoms): 248 s on 8 vCPUs (AMD EPYC).", "a crystal's one-shot HSE06 single point in VASP, after one in r²SCAN+rVV10, 3 runs (12 atoms): 81 to 210 s each on 8 vCPUs (AMD EPYC, Intel Xeon).", "a crystal's HSE06 single point in VASP, after one in r²SCAN+rVV10 (12 atoms): 675 s on 16 vCPUs (Intel Xeon).", "a crystal's single points in VASP, in r²SCAN+rVV10, r²SCAN, PBEsol and the LDA, with Bader's charges by critic2, 2 runs (12 atoms): 173 to 322 s each on 16 vCPUs (AMD EPYC).", "a crystal's HSE06 single point in VASP, after one in r²SCAN+rVV10, 2 runs (12 atoms): 929 to 1,225 s each on 32 vCPUs (AMD EPYC)."]}